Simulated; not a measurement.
{"formula": "Sn5Se7", "space_group": "C2/m", "property": "orbital make-up of the electronic states", "method": {"name": "r²SCAN+rVV10, with Löwdin's projections of the states", "program": "our DFT code", "known_error": "In our tests on 61 crystals, our DFT code and VASP agreed within 0.05 eV on a centre and 1 point on a share nine times in ten, but another choice of orbitals often changes a share by 10 to 60% of itself, and typically moves a centre by 0.1 eV, or by 0.3 for an early metal's d and 0.7 for a metal's p."}, "notes": ["Our DFT code projects the states on free atoms' orbitals, made orthogonal by Löwdin's method, and our own script averages over energy, so counts and shares are approximate.", "A shell's centre is the mean energy of the middle 80% of its filled states, over all its element's atoms, and its marks are the means around their 10% and 90% points. Its count includes its share of the bonds, so a formally empty shell has one too.", "Energies are from the Fermi level, and states are counted down to −17 eV. A shell may have gaps between its marks, so its centre is a mean and needn't be a level. Weight in a distant band can pull a mark far out, and the centre too.", "Densities of states are of both spins, and are converged to about 5%, except beside narrow peaks and in dips. Those at the Fermi level are averaged over about 0.1 eV, so beside a steep edge they take in its tail.", "The rest of the states lies in shells that aren't named, such as most elements' outer s, or in no orbital, as between the atoms.", "These states are calculated without spin–orbit coupling, which would split Se 4p and Sn 5p."], "values": {"filled_shells": {"Sn 5s": {"electrons_per_atom": 1.6, "centre_eV": -6.74, "lower_mark_eV": -10.9, "upper_mark_eV": -1.3}, "Sn 5p": {"electrons_per_atom": 1.9, "centre_eV": null, "lower_mark_eV": null, "upper_mark_eV": -1.9}, "Se 4p": {"electrons_per_atom": 4.5, "centre_eV": -3.22, "lower_mark_eV": -6.6, "upper_mark_eV": -1.4}}, "states_at_the_fermi_level_per_eV_per_atom": 0.19, "mean_states_per_eV_per_atom_in_ranges_from_the_fermi_level": {"−1.5 to 0 eV": 0.24, "−0.3 to 0 eV": 0.17, "0 to 0.3 eV": 0.4, "0 to 1.5 eV": 0.22}, "shares_at_the_fermi_level_percent": {"Se 4p": 57, "Sn 5s": 29, "Sn 5p": 9, "the rest": 5}, "states_at_the_fermi_level_per_eV_per_atom_of_its_element": {"Sn 5s": 0.13, "Sn 5p": 0.04, "Se 4p": 0.18}}, "structure": {"cell": {"a": 13.224, "b": 4.012, "c": 12.471, "beta": 104.16}, "sites": [["Sn", "2a", 0, 0, 0], ["Sn", "4i", 0.1245, 0, 0.4388], ["Sn", "4i", 0.3349, 0, 0.1815], ["Se", "2d", 0, 0.5, 0.5], ["Se", "4i", 0.0131, 0, 0.7879], ["Se", "4i", 0.2697, 0, 0.6378], ["Se", "4i", 0.3524, 0, 0.9608]], "relaxed_in": "r²SCAN+rVV10", "starting_structure": "a calculated one from the Alexandria database"}, "ground_state": {"method": "r²SCAN+rVV10", "program": "our DFT code", "energy_above_hull_meV_per_atom": 28, "magnetic_order": "none"}, "notes_on_the_results": {"notes": ["Part of Sn 5p lies far down, among the s bands, which pull its lower mark down to −13.7 eV, and can pull its centre too, which comes out at −5.13 eV, so neither is given as a value.", "Within 1.5 eV of the Fermi level the density of states, per eV and atom and averaged over about 0.1 eV, is highest (0.49) at +0.65 eV. It stays above half of that from +0.08 to +0.78 eV. Unaveraged, it is under 0.002, as in a gap or a very light band, from about +1.08 to +1.33 eV."]}, "run_times": {"this_property": ["Our DFT code, r²SCAN+rVV10 single point with density of states (12 atoms, 243 k-points, 1,734-point k-mesh for the density of states): 2.0 min on 16 vCPUs (Intel Xeon)."]}}